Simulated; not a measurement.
{"formula": "Fe2VBr8", "space_group": "C2/m", "property": "electric field gradients and quadrupole couplings", "method": {"name": "r²SCAN+U+rVV10 (U = 2.5 eV on Fe and 1 eV on V)", "program": "dft", "known_error": "In our tests on 74 crystals, none a known magnet or with a U, 83 quadrupole couplings lay typically 10% from the measured ones, but small ones can be far off, and in four salts with nearly degenerate d orbitals Fe's Mössbauer splittings were mostly 1.6 to 3 times too large."}, "notes": ["The gradients are for atoms at rest. Vzz is the tensor's principal value of largest size. A coupling is the size of eQVzz/h, for the isotope's tabulated quadrupole moment Q (Stone, IAEA, INDC(NDS)-0833, 2021). A site's number counts its element's sites in the structure's order.", "The gradients are those of the magnetic state, whose order, uneven filling of the orbitals or slight distortion can give a site a gradient or an asymmetry that the structure's symmetry forbids. Where it makes a site's atoms differ, the largest is given. An NQR line leaves out the hyperfine field of that order, which would split it.", "The remaining notes are on the crystal's structure and ground state.", "In our tests on five chlorides and bromides, the gap in r²SCAN with a U was up to 1.5 eV too narrow.", "r²SCAN+U+rVV10 can choose the wrong magnetic order, or give one to a crystal that really has none."], "caution": "The crystal's structure or ground state is in some doubt; see the notes after the results.", "structure": {"cell": {"a": 13.254, "b": 7.861, "c": 6.216, "beta": 91.97}, "sites": [["Fe", "4i", 0.1686, 0, 0.6236], ["V", "2a", 0, 0, 0], ["Br", "4i", 0.1678, 0, 0.2396], ["Br", "4i", 0.3363, 0, 0.7306], ["Br", "8j", 0.0794, 0.2367, 0.7635]], "relaxed_in": "r²SCAN+U+rVV10 (U = 2.5 eV on Fe and 1 eV on V)", "starting_structure": "a calculated one from the Alexandria database"}, "values": {"sites": {"Fe": {"Vzz_1e21_V_per_m2": -2.22, "asymmetry": 0.09}, "V": {"Vzz_1e21_V_per_m2": 1.38, "asymmetry": 0.08, "isotope": "51V", "quadrupole_coupling_size_MHz": 1.73, "highest_NQR_line_MHz": 0.371}, "Br1": {"Vzz_1e21_V_per_m2": 24.0, "asymmetry": 0.6, "Vzz_axis": "at 13° to its shortest bond (to Fe)", "isotope": "79Br", "quadrupole_coupling_size_MHz": 179, "highest_NQR_line_MHz": 94.7}, "Br2": {"Vzz_1e21_V_per_m2": 21.4, "asymmetry": 0.04, "Vzz_axis": "towards a neighbouring Fe", "isotope": "79Br", "quadrupole_coupling_size_MHz": 160, "highest_NQR_line_MHz": 79.9}, "Br3": {"Vzz_1e21_V_per_m2": -21.5, "asymmetry": 0.54, "Vzz_axis": "at 90° to its shortest bond (to Fe)", "isotope": "79Br", "quadrupole_coupling_size_MHz": 161, "highest_NQR_line_MHz": 84.1}}}, "ground_state": {"method": "r²SCAN+U+rVV10", "program": "dft", "energy_above_hull_meV_per_atom": 73, "magnetic_order": "antiferromagnetic"}, "notes_on_the_results": {"notes": ["By Löwdin's projections, Br1's p orbital along the axis of Vzz holds 1.70 electrons, and the two across it 1.88 each on average; Br2's p orbital along the axis of Vzz holds 1.70 electrons, and the two across it 1.88 each on average; Br3's p orbital along the axis of Vzz holds 1.92 electrons, and the two across it 1.75 each on average. These counts move charge from anions to cations, so they compare only between sites with like neighbours, and to about 0.03 electron. In our tests an imbalance of under 0.2 electron followed the gradient poorly.", "The remaining notes are on the crystal's structure and ground state.", "The crystal's relaxation moved far from the starting structure."]}, "run_times": {"this_property": ["r²SCAN+U+rVV10 single point with electric field gradients (22 atoms, 72 k-points, spin-polarised): 45 s on 16 vCPUs (Intel Xeon).", "r²SCAN+U+rVV10 single point (22 atoms, 72 k-points, spin-polarised): 1.9 min on 16 vCPUs (Intel Xeon).", "Together these used 42 vCPU-minutes."]}}